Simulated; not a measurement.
{"formula": "CdZnSn2As4", "space_group": "I-4", "property": "Raman spectrum", "method": {"name": "harmonic modes at Γ, from force constants by displacements in r²SCAN+rVV10, and Born charges and Raman tensors by perturbation theory in r²SCAN, with Placzek's formula for a powder's areas at 532 nm and 300 K, off resonance", "program": "The DFT code, with our own scripts for the modes, their symmetries and their areas", "known_error": "In our tests on 40 insulators, half of 110 measured Raman lines were met within 1.4%, and nine in ten within 7%."}, "notes": ["Strongest means of largest area. Widths aren't calculated, and a narrow line may stand taller.", "Stability away from Γ wasn't calculated.", "The values leave out spin–orbit coupling.", "The remaining notes are on the crystal's structure and ground state.", "The ground state's two gaps alone don't show whether spin–orbit coupling has inverted the bands."], "caution": "Some of these results are doubtful; see the notes after them.", "values": {"lines_allowed_by_symmetry": 15, "strongest_line_cm-1": null, "strongest_line_percent_of_area": null, "strongest_line_efficiency_1e-9_per_cm_per_sr": null, "total_efficiency_1e-9_per_cm_per_sr": null, "lines": [{"frequency_cm-1": 52, "symmetry": "E", "area_percent_of_strongest": null, "kinetic_energy_and_motion": "As 33%, Cd 31%, Sn 20%"}, {"frequency_cm-1": 66, "symmetry": "B", "area_percent_of_strongest": null, "kinetic_energy_and_motion": "Cd 46%, Sn 29%, As 24%"}, {"frequency_cm-1": 79, "symmetry": "B", "area_percent_of_strongest": null, "kinetic_energy_and_motion": "Zn 36%, Sn 34%, As 28%"}, {"frequency_cm-1": 82, "symmetry": "E", "area_percent_of_strongest": null, "kinetic_energy_and_motion": "Sn 45%, As 33%"}, {"frequency_cm-1": 152, "symmetry": "E", "area_percent_of_strongest": null, "kinetic_energy_and_motion": "Zn 34%, Sn 31%, Cd 28%"}, {"frequency_cm-1": 176, "symmetry": "B", "area_percent_of_strongest": null, "kinetic_energy_and_motion": "Sn 49%, Cd 24%, Zn 20%"}, {"frequency_cm-1": 181, "symmetry": "A", "area_percent_of_strongest": null, "kinetic_energy_and_motion": "As 100%"}, {"frequency_cm-1": 184, "symmetry": "A", "area_percent_of_strongest": null, "kinetic_energy_and_motion": "As 100%"}, {"frequency_cm-1": 200, "symmetry": "A", "area_percent_of_strongest": null, "kinetic_energy_and_motion": "As 100%; stretches Sn–As"}, {"frequency_cm-1": 209, "symmetry": "E", "area_percent_of_strongest": null, "kinetic_energy_and_motion": "As 63%, Zn 16%"}, {"frequency_cm-1": 215, "symmetry": "B", "area_percent_of_strongest": null, "kinetic_energy_and_motion": "As 60%, Sn 20%"}, {"frequency_cm-1": 223, "symmetry": "E", "area_percent_of_strongest": null, "kinetic_energy_and_motion": "As 62%, Sn 27%; stretches Sn–As"}, {"frequency_cm-1": 228, "symmetry": "E", "area_percent_of_strongest": null, "kinetic_energy_and_motion": "As 61%, Sn 34%; stretches Sn–As"}, {"frequency_cm-1": 228, "symmetry": "B", "area_percent_of_strongest": null, "kinetic_energy_and_motion": "As 71%, Zn 20%; stretches Zn–As and Sn–As"}, {"frequency_cm-1": 236, "symmetry": "B", "area_percent_of_strongest": null, "kinetic_energy_and_motion": "As 68%, Sn 27%; stretches Sn–As"}], "optical_modes_by_where_symmetry_allows_them": {"Raman": "3A", "Raman and infrared": "6B + 6E"}, "mean_electronic_permittivity": null}, "structure": {"cell": {"a": 5.968, "c": 11.874}, "sites": [["Cd", "2a", 0, 0, 0], ["Zn", "2c", 0, 0.5, 0.25], ["Sn", "2b", 0, 0, 0.5], ["Sn", "2d", 0, 0.5, 0.75], ["As", "8g", 0.2376, 0.26, 0.3698]], "relaxed_in": "r²SCAN+rVV10", "starting_structure": "a calculated one from the Open Quantum Materials Database"}, "ground_state": {"method": "r²SCAN+rVV10", "program": "dft", "energy_above_hull_meV_per_atom": 6, "magnetic_order": "none"}, "notes_on_the_results": {"notes": ["In r²SCAN+rVV10 the crystal has almost no gap, so any laser would be in resonance.", "In r²SCAN+rVV10 the least direct gap is only 0.15 eV, which is too small for us to rely on the response to a field.", "In r²SCAN+rVV10 the least direct gap is only 0.15 eV, which is too small for us to rely on a response of third order. So the lines' areas, the permittivity and any longitudinal frequency are unsettled, and nothing that rests on them counts as a value.", "By the unsettled areas, the line of largest area, at 228 cm⁻¹ and of symmetry E, has an efficiency of 49961 × 10⁻⁹ per cm and steradian, and 21% of the area of all the transverse lines. Together, they have 239621 in the same unit.", "The line at 181 cm⁻¹ is 92% as strong as the strongest, so a small error could make them change places.", "With a least direct gap of only 0.15 eV in r²SCAN+rVV10, the Raman strengths are rough, and in our test a gap of 1.2 eV gave ZnO the wrong strongest line. They grow fast as a gap narrows, so any error in the gap shows in them, and a laser of 2.33 eV that is near the real gap, or above it, gives other strengths, by resonance.", "Polar modes are given at their transverse frequencies, with only the Raman area that is scattered within about 15 cm⁻¹ of those. Their longitudinal and oblique waves scatter at other frequencies, up to 243 cm⁻¹, and are left out of the lines, the total and the shares.", "The remaining notes are on the crystal's structure and ground state.", "In r²SCAN+rVV10, a gap as narrow as this crystal's is often half the real one, or less."]}, "run_times": {"this_property": ["r²SCAN+rVV10 finite-difference Γ-point phonons with their ground state, 2 runs (8 atoms): 83 s (200 k-points) and 7.9 min (800 k-points) on 16 vCPUs (AMD EPYC).", "r²SCAN DFPT permittivity and Born charges with their ground state (8 atoms, 200 k-points, 8×8×8 k-mesh for the density and further k-points of its own for the field's response): 2.5 min on 16 vCPUs (AMD EPYC).", "r²SCAN DFPT Raman tensors and χ⁽²⁾ with their ground state (8 atoms, 4×4×4 k-mesh, 8×8×8 k-mesh for the density and further k-points of its own for the field's response): 30 min on 16 vCPUs (AMD EPYC).", "Together these used 11 vCPU-hours."]}}